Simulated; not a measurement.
{"formula": "LaBS3", "space_group": "C2/m", "property": "band gap", "method": {"name": "HSE06, without phonons or spin–orbit coupling, but for the values that name the coupling", "program": "dft", "known_error": "In our tests on 150 semiconductors to which it gave 1 to 4 eV, HSE06 missed the measured gap by 0.3 eV on average, and was up to about 1 eV too narrow in ionic ones."}, "notes": ["Coordinates of k are in the reciprocal axes of the conventional cell."], "caution": "The crystal's structure or ground state is in some doubt; see the notes after the results.", "structure": {"cell": {"a": 10.349, "b": 8.309, "c": 4.576, "beta": 91.94}, "sites": [["La", "4i", 0.2012, 0, 0.7372], ["B", "4g", 0, 0.3394, 0], ["S", "4i", 0.4025, 0, 0.2108], ["S", "8j", 0.1187, 0.2101, 0.2243]], "relaxed_in": "r²SCAN", "starting_structure": "a calculated one from the Alexandria database"}, "values": {"band_gap_eV": 2.85, "gap_type": "direct", "valence_top_at": "Γ", "conduction_bottom_at": "Γ", "least_direct_gap_eV": 2.85, "band_gap_with_spin_orbit_eV": 2.85}, "measured": ["Measured on LaBS3 (Pna21): band gap 3.18 eV.", "Measured on LaBS3 (Pna21): band gap 2.9 eV (powder, diffuse reflectance)."], "ground_state": {"method": "r²SCAN", "program": "dft", "energy_above_hull_meV_per_atom": 101, "band_gap_eV": 2.28, "magnetic_order": "none"}, "notes_on_the_results": {"notes": ["The valence bands are as high at a point near k = (0.25, 0, 0.12), to within 0.01 eV.", "Spin–orbit coupling doesn't change the gap in r²SCAN on this structure, and so is taken not to change HSE06's.", "The remaining notes are on the crystal's structure and ground state.", "The crystal lies 101 meV per atom above another structure of this formula, one built by analogy with a form of PrBS₃, in space group Pna2_1."]}, "run_times": {"this_property": ["HSE06 single point with band energies (10 atoms, 54 k-points, bands at 6 k-points): 19 s on 16 vCPUs (Intel Xeon).", "r²SCAN+SOC single point with band energies (10 atoms, 54 k-points, with a search for the band edges over many further k-points): 21 s on 16 vCPUs (Intel Xeon).", "Together these used 11 vCPU-minutes.", "Of these, the runs added for a study of the band edges with spin–orbit coupling (methods run: r²SCAN+SOC) used 5.6 vCPU-minutes.", "A calculation may also rest on runs that weren't added for it."]}}